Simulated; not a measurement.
{"formula": "Ba2GaAsO", "space_group": "P2_1/m", "property": "spin–orbit splittings at the band edges", "method": {"name": "r²SCAN with spin–orbit coupling", "program": "dft", "known_error": "In our tests on 11 semiconductors with no atom heavier than tellurium, r²SCAN's split-off energies were typically 5% under the measured ones (in Carrier and Wei, arXiv:cond-mat/0403409), while its gaps are usually too narrow, and its spin splittings have had only one test against measurement (Sakano et al., arXiv:1205.3005)."}, "notes": ["The bands, and so the gap, were made self-consistent with spin–orbit coupling, with no atom moved.", "The crystal has an inversion, which with time reversal keeps every level twofold, so no band's spins are split.", "Coordinates of k are in the reciprocal axes of the conventional cell."], "caution": "The crystal's structure or ground state is in some doubt; see the notes after the results.", "structure": {"cell": {"a": 6.519, "b": 4.44, "c": 9.445, "beta": 100.71}, "sites": [["Ba", "2e", 0.1923, 0.25, 0.401], ["Ba", "2e", 0.6995, 0.25, 0.9379], ["Ga", "2e", 0.6692, 0.25, 0.3177], ["As", "2e", 0.1481, 0.25, 0.7795], ["O", "2e", 0.4045, 0.25, 0.1934]], "relaxed_in": "r²SCAN+rVV10", "starting_structure": "a calculated one from the Alexandria database"}, "values": {"r²SCAN_gap_without_the_coupling_eV": 0.18, "r²SCAN_gap_with_the_coupling_eV": 0.18, "valence_top_at": "near k = (0.5, 0.14, 0)", "conduction_bottom_at": "zone-boundary point k = (0.5, 0, −0.5)", "valence_spin_splitting_meV": 0, "valence_spin_splitting_coefficient_α_eV_Å": 0, "conduction_spin_splitting_meV": 0, "conduction_spin_splitting_coefficient_α_eV_Å": 0}, "ground_state": {"method": "r²SCAN+rVV10", "program": "dft", "energy_above_hull_meV_per_atom": 67, "magnetic_order": "none"}, "notes_on_the_results": {"notes": ["Without the coupling, neither edge is a threefold level that lies clear of the other bands, so no split-off energy is given.", "The remaining notes are on the crystal's structure and ground state.", "In r²SCAN+rVV10, a gap as narrow as this crystal's is often half the real one, or less."]}, "run_times": {"this_property": ["r²SCAN single point, 2 runs (10 atoms): 9 s (36 k-points) and 15 s (144 k-points) on 4 vCPUs (AMD EPYC).", "r²SCAN single point with band energies (10 atoms, 80 k-points, bands at 163 k-points): 11 s on 16 vCPUs (AMD EPYC).", "r²SCAN single point with band energies, 2 runs (10 atoms, 80 k-points): 12 s (bands at 15 k-points) and 18 s (bands at 39 k-points) on 4 vCPUs (AMD EPYC).", "r²SCAN+SOC single point with band energies (10 atoms, 60 k-points, with a search for the band edges over many further k-points): 13 s on 16 vCPUs (AMD EPYC).", "Together these used 10 vCPU-minutes."]}}